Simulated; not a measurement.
{"formula": "V2Ni", "space_group": "Fmmm", "property": "electric field gradients and quadrupole couplings", "method": {"name": "r²SCAN", "program": "our DFT code", "known_error": "In our tests on 74 crystals, 83 quadrupole couplings of various elements lay typically 10% from the measured ones, and within 25% four times in five, though small ones can be far off."}, "notes": ["The gradients are for atoms at rest. Vzz is the tensor's principal value of largest size. A coupling is the size of eQVzz/h, for the isotope's tabulated quadrupole moment Q (Stone, IAEA, INDC(NDS)-0833, 2021).", "The gradient at Ni is less sure than the known error says. In our repeats of gradients over 0.3 × 10²¹ V/m² that passed our other checks, our DFT code's and VASP's sizes differed by over a quarter at 17 of 48 sites of Ni and 12 of 44 of Ir, against 4% of all others."], "caution": "Some of these results are doubtful; see the notes after them.", "values": {"sites": {"V": {"Vzz_1e21_V_per_m2": 1.2, "asymmetry": 0.05, "Vzz_axis": "along b", "isotope": "51V", "quadrupole_coupling_size_MHz": 1.51, "highest_NQR_line_MHz": 0.324}, "Ni": {"Vzz_1e21_V_per_m2": -0.85, "asymmetry": 0.11, "isotope": "61Ni", "quadrupole_coupling_size_MHz": 3.33, "highest_NQR_line_MHz": 1.67}}}, "structure": {"cell": {"a": 3.236, "b": 3.838, "c": 11.72}, "sites": [["V", "8i", 0, 0, 0.3386], ["Ni", "4a", 0, 0, 0]], "relaxed_in": "r²SCAN", "starting_structure": "a calculated one from the Alexandria database"}, "ground_state": {"method": "r²SCAN", "program": "our DFT code", "energy_above_hull_meV_per_atom": 46, "magnetic_order": "none"}, "notes_on_the_results": {"notes": ["By Löwdin's projections, V's d orbitals hold 4.04 electrons, and dxy + dx²−y² − (dxz + dyz)/2 − dz² is −0.08, with z along the axis of Vzz. These counts move charge from anions to cations, so they compare only between sites with like neighbours, and to about 0.03 electron. A positive imbalance makes Vzz more positive, but uneven p orbitals, which aren't counted, often outweigh it.", "At Ni, a coarser mesh of k-points may change the gradient by up to a quarter, or by 0.04 × 10²¹ V/m² where it is small."]}, "run_times": {"this_property": ["Our DFT code, r²SCAN single point with electric field gradients, 2 runs (3 atoms): 13 s (11,979 k-points) and 19 s (30,375 k-points) on 16 vCPUs.", "Our DFT code, r²SCAN single point (3 atoms, 6,561 k-points): 35 s on 4 vCPUs (Intel Xeon).", "Together these used 11 vCPU-minutes."]}}